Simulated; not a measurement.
{"property": "formation energy and charge levels of a defect in a 2D semiconductor or insulator", "host": "monolayer TiS₃ (ZrSe₃ type)", "formula": "TiS3", "defect": "an adatom of F", "symbol": "F_ad", "series": ["Adatoms on monolayer TiS₃, with what is put in changing", "Monolayers with F as an adatom, with the host changing"], "method": "Plane-wave PAW DFT in our DFT code, on a free-standing monolayer that repeats only in its plane, with no symmetry and no vibrations. r²SCAN+rVV10 made 98 rough relaxations in a cell of 64 sites at one k-point, from different sites, remade bonds, random moves and net spins, and from the lowest neutral shapes among 120 relaxations in a learned potential. The search had no starts from the learned potential PET-MAD. In 3,051 other cases its starts gave a neutral form over 0.1 eV (4% of a typical gap) below the other first starts' in 1.0%, and such a form of another defect in 2.4%. That test covered only neutral states. r²SCAN+rVV10 relaxed the lowest few at each charge in the main cell of 192 sites at Γ, and HSE06, which has no dispersion here, relaxed the lowest few of those, and each charge's shape at the next. r²SCAN+rVV10 also tried HSE06's lowest. rev-vdW-DF2 relaxed only r²SCAN+rVV10's lowest, or failing that HSE06's. Each of these three functionals has its own lattice, which is held. Forces were brought under 0.025 eV/Å. The charges from −2 to +2 were tried. The screened hybrid is a single point on HSE06's structure. It is r²SCAN with a share of exact exchange that follows the sheet's calculated screening, from 8% at short range to 100% at long range. Spin–orbit coupling is only in the values that name it, which are single points with any moment along the normal. Each listed charge's lowest state in the main cell was tested by our DFT code's search for lower electronic states. A charged cell is corrected to a lone defect by our own form of the dielectric-slab correction (after Komsa and others, Phys. Rev. X 4, 031044), with r²SCAN+rVV10's static polarisabilities and the far atoms' potentials.", "lab_check_and_known_error": "This kind missed its lab check for levels, sites and ionisation energies, and passed it for the type of doping. The levels were measured by tunnelling in Mo and W dichalcogenides on substrates, while these sheets are free, and are themselves uncertain by 0.1 to 0.35 eV. With spin–orbit shifts added, HSE06's one-electron levels missed 21 measured depths by 0.30 eV on average (14% of the gap, against a mark of 10%), mostly by being shallower, and ordered 87% of clearly different pairs rightly. Its charge transition levels missed 12 by 0.29 eV (15%), the screened hybrid's by 0.27 (14%), and both ordered only 55% rightly. HSE06 had the measured type of doping in 24 of 26 cases, and the site, shape or spin in 10 of 14, some of them measured on thicker crystals, and two hosts' ionisation energies missed by 3% on average. Before doubtful measurements were set aside those were 25 of 29, 10 of 15 and, for three hosts, 6%. No formation energy was checked against a measurement. In r²SCAN+rVV10, and mostly in Mo and W dichalcogenides, a cell about twice as large moved formation energies and levels by 0.02 eV on average (under 1% of the mean energy or gap), though a shallow carrier's can move by 0.2. In that functional VASP repeated 49 formation energies to 0.02 eV on average (0.7% of their mean size), and 99 levels to under 0.01 eV (0.3% of the gap). In 59 cases from across this kind, a search with three times the starts found an HSE06 state that was over 0.1 eV lower (4% of a typical gap) at 10 of 195 charges, by up to 0.85 eV, though at none in a Mo or W dichalcogenide.", "definitions": "A defect counts as named while its guests stay near their sites and no other atom leaves its own by most of a bond. Other defects of the same atoms, such as swaps, weren't searched in full. Charge transition levels are thermodynamic, between the lowest shapes and spins found at each charge, and include the weakly screened energy of charging a sheet in vacuum. Of the band gaps, only the screened hybrid's and G₀W₀'s have that energy too, so a level just beyond another method's edge (a negative depth) can be inside a free sheet's gap. The screened hybrid's depths can be a few tenths of an eV too large, as its gap is mostly wider than G₀W₀'s and lacks spin–orbit coupling. A substrate or a dielectric would narrow the gap, and make donors and acceptors shallower. A carrier spreads over the cell if its mean weight on the outer half of the atoms is over 60% of that on all. A charge that is only such a carrier isn't counted, and a method that doesn't hold a charge has no value for its levels. A defect that is positive at mid-gap acts as a donor, and one that is negative as an acceptor, while a neutral one may still be a deep trap. There two charges are given where a level lies within 0.1 eV, and a neutral defect's spread carrier counts as given up. The screening length is 2π times the in-plane polarisability. One-electron levels are Kohn–Sham eigenvalues above that method's valence band, aligned by the far atoms with no charge correction. They're among the ten bands on either side of the last filled one, less those that spread over the cell. Without spin or spin–orbit coupling each holds two electrons. HSE06's solid reservoirs have r²SCAN+rVV10's cells, which are scaled to its own minimum unless they hold layers, chains or molecules. In a limit that is rich in one of the host's elements, the monolayer sets the other's, and no further compound is considered. A method in which the monolayer is unstable against its elements has no such limits. Heights count from the bent sheet, and nearest atoms are in Å from the defect's middle, with z along the normal. Moments are Hirshfeld's. A small v is a vacancy.", "notes": ["In HSE06 neutral F_ad is metastable, since the same atoms are lower as another defect, which is described at the end. No barrier between them was calculated, and no other neutral value is of that form.", "At the charge +2, r²SCAN+rVV10 didn't hold a further hole at the defect.", "At the charge 0 the atoms ended as another defect than HSE06's, or didn't settle, in r²SCAN+rVV10, rev-vdW-DF2 and r²SCAN+rVV10 with spin–orbit coupling, so those values are left out.", "At the charge -2, r²SCAN+rVV10 didn't hold a further electron at the defect."], "host_values": {"lattice_constants_Å": {"HSE06": [3.395, 5.007], "r²SCAN+rVV10": [3.401, 5.007], "rev-vdW-DF2": [3.396, 4.993]}, "bonds_in_HSE06_Å": {"S–S": [2.03], "Ti–S": [2.44, 2.47, 2.66]}, "band_gap_eV": {"HSE06": 1.09, "screened hybrid": 1.51, "r²SCAN+rVV10": 0.52, "rev-vdW-DF2": 0.3, "r²SCAN+rVV10 with spin–orbit coupling": 0.52, "G₀W₀ from r²SCAN, on HSE06's structure": 1.37}, "valence_band_from_the_vacuum_eV": {"HSE06": -5.76, "screened hybrid": -6.03, "r²SCAN+rVV10": -5.59, "rev-vdW-DF2": -5.58, "r²SCAN+rVV10 with spin–orbit coupling": -5.59}, "static_screening_length_in_r²SCAN+rVV10_Å": 69.6, "formation_energy_eV_per_formula_unit": {"HSE06": -4.48, "r²SCAN+rVV10": -4.47, "rev-vdW-DF2": -4.16}}, "formation_energy_when_neutral_eV": {"caution": "Some of these results are doubtful; see the notes after them.", "from F₂ gas": {"HSE06": -0.78}, "notes_on_the_results": {"caution": ["A carrier spreads over the cell, so this value depends on the cell's size. At the charge 0 the same atoms were 0.3 eV lower as another defect, in HSE06, which isn't counted."]}}, "energy_released_as_the_free_neutral_atom_joins_the_sheet_eV": {"HSE06": 1.56}, "charge_with_the_Fermi_level_at_mid_gap": {"HSE06": "-1", "screened hybrid": "-1"}, "charges_stable_within_the_gap": {"HSE06": [1, -1], "screened hybrid": [1, 0, -1]}, "charge_transition_levels": [{"transition": "(+1/0)", "caution": "Some of these results are doubtful; see the notes after them.", "from_the_vacuum_eV": {"HSE06": -5.29, "screened hybrid": -5.48}, "above_the_valence_band_eV": {"HSE06": 0.48, "screened hybrid": 0.55}, "below_the_conduction_band_eV": {"HSE06": 0.61, "screened hybrid": 0.96}, "notes_on_the_results": {"caution": ["A carrier spreads over the cell at one of the two charges, so this value depends on the cell's size. At the charge +1 the same atoms were 0.7 eV lower as another defect, in r²SCAN+rVV10's rough search, which isn't counted. At the charge 0 the same atoms were 0.3 eV lower as another defect, in HSE06, which isn't counted. In HSE06 the charge 0 is never the lowest (negative U)."]}}, {"transition": "(0/-1)", "caution": "Some of these results are doubtful; see the notes after them.", "from_the_vacuum_eV": {"HSE06": -5.45, "screened hybrid": -5.44}, "above_the_valence_band_eV": {"HSE06": 0.31, "screened hybrid": 0.59}, "below_the_conduction_band_eV": {"HSE06": 0.78, "screened hybrid": 0.92}, "notes_on_the_results": {"caution": ["A carrier spreads over the cell, so this is a shallow, band-like level whose depth is mostly set by the cell's size, above all in the screened hybrid. At the charge 0 the same atoms were 0.3 eV lower as another defect, in HSE06, which isn't counted. At the charge -1 the same atoms were 0.4 eV lower as another defect, in r²SCAN+rVV10's rough search, though against the neutral state the counted one then gained most of that in the main cell. In HSE06 the charge 0 is never the lowest (negative U)."]}}, {"transition": "(+1/-1)", "caution": "Some of these results are doubtful; see the notes after them.", "from_the_vacuum_eV": {"HSE06": -5.37, "screened hybrid": -5.46, "r²SCAN+rVV10": -5.49, "rev-vdW-DF2": -5.54, "r²SCAN+rVV10 with spin–orbit coupling": -5.49}, "above_the_valence_band_eV": {"HSE06": 0.4, "screened hybrid": 0.57, "r²SCAN+rVV10": 0.1, "rev-vdW-DF2": 0.04, "r²SCAN+rVV10 with spin–orbit coupling": 0.1}, "below_the_conduction_band_eV": {"HSE06": 0.7, "screened hybrid": 0.94, "r²SCAN+rVV10": 0.42, "rev-vdW-DF2": 0.26, "r²SCAN+rVV10 with spin–orbit coupling": 0.42}, "notes_on_the_results": {"caution": ["At the charge +1 the same atoms were 0.7 eV lower as another defect, in r²SCAN+rVV10's rough search, which isn't counted. At the charge -1 the same atoms were 0.4 eV lower as another defect, in r²SCAN+rVV10's rough search, though against the neutral state the counted one then gained most of that in the main cell."]}}], "agreement_of_the_methods": "HSE06 and screened hybrid agree on its charge at mid-gap. From the vacuum, the 2 functionals' (+1/0) levels span 0.19 eV, or 17% of HSE06's gap. From the vacuum, the 2 functionals' (0/-1) levels span 0.01 eV, or 1% of HSE06's gap. From the vacuum, the 4 functionals' (+1/-1) levels span 0.17 eV, or 16% of HSE06's gap.", "states": [{"charge": 1, "method": "HSE06", "net_spin_μB": 0, "structure": "One F lies 1.91 Å beyond the sheet's outer plane of atoms, leaning from its nearest atom, with 1 S at 1.60 Å. Of the host's atoms, these have drawn apart: S–Ti from 2.47 to 3.47 Å.", "Bader_charges_e": ["F -0.67"], "one_electron_levels_in_the_gap_eV": {"HSE06": [], "r²SCAN+rVV10 with spin–orbit coupling": []}, "charge_correction_eV": 0.71, "nearest_atoms": ["F 0.00 0.00 4.75", "S -0.89 0.23 3.44", "S -1.30 -1.60 2.76", "S 2.28 0.26 2.77", "S 2.14 -1.76 2.84", "Ti 0.52 -0.74 1.35"]}, {"charge": 0, "method": "HSE06", "net_spin_μB": 1, "structure": "One S lies 0.64 Å outwards and 0.91 Å sideways from a site of S, with 1 S at 2.02 Å and 1 Ti at 2.32 Å. From it, that site's other neighbours are 1 Ti at 3.36 Å. One S lies 0.63 Å outwards and 0.90 Å sideways from a site of S, with 1 S at 2.02 Å and 1 Ti at 2.32 Å. From it, that site's other neighbours are 1 Ti at 3.34 Å. One F lies 2.73 Å from the sheet's middle plane, in line with a site of S on the sheet's far side along the normal, with 1 Ti at 1.79 Å. Those two sites are 3.40 Å apart, in one plane of atoms.", "Bader_charges_e": ["S -0.33", "S -0.33", "F -0.69"], "holes_spread_over_the_cell": 1, "one_electron_levels_in_the_gap_eV": {"HSE06": []}, "nearest_atoms": ["S 2.15 0.23 3.49", "S -3.00 0.22 3.47", "F -0.42 -0.43 2.77", "Ti -0.43 0.72 1.39", "S -2.08 1.89 2.80", "S 1.22 1.89 2.80", "Ti -3.93 0.97 1.49", "Ti 3.08 0.97 1.49", "S -0.43 -1.62 0.36", "S 1.26 -2.94 2.79", "S -2.12 -2.94 2.79", "S 4.98 -0.02 2.82", "S -5.83 -0.02 2.81", "S 1.31 0.92 -0.30", "S -2.17 0.92 -0.30", "S 4.82 1.99 2.87", "S -5.68 1.99 2.87", "S 2.98 -1.53 0.46", "S -3.84 -1.53 0.46"], "next_states_found": [{"higher_by_eV": {"HSE06": 0.0}, "net_spin_μB": 1, "structure": "One F lies 1.76 Å beyond the sheet's outer plane of atoms, leaning from its nearest atom, with 1 S at 1.64 Å. Of the host's atoms, these have drawn apart: S–Ti from 2.47 to 3.10 Å."}, {"higher_by_eV": {"HSE06": 0.11}, "net_spin_μB": 1, "structure": "One F lies 1.89 Å beyond the sheet's outer plane of atoms, leaning from its nearest atom, with 1 S at 1.61 Å. Of the host's atoms, these have drawn apart: S–Ti from 2.47 to 3.45 Å."}]}, {"charge": -1, "method": "HSE06", "net_spin_μB": 0, "structure": "One S lies 0.64 Å outwards and 0.91 Å sideways from a site of S, with 1 S at 2.03 Å and 1 Ti at 2.33 Å. From it, that site's other neighbours are 1 Ti at 3.37 Å. One S lies 0.64 Å outwards and 0.91 Å sideways from a site of S, with 1 S at 2.03 Å and 1 Ti at 2.33 Å. From it, that site's other neighbours are 1 Ti at 3.36 Å. One F lies 2.73 Å from the sheet's middle plane, in line with a site of S on the sheet's far side along the normal, with 1 Ti at 1.80 Å. Those two sites are 3.40 Å apart, in one plane of atoms.", "Bader_charges_e": ["S -0.35", "S -0.35", "F -0.69"], "one_electron_levels_in_the_gap_eV": {"HSE06": [], "r²SCAN+rVV10 with spin–orbit coupling": ["0.03 (×2): filled"]}, "charge_correction_eV": 0.72, "nearest_atoms": ["S 2.57 0.23 3.49", "S -2.57 0.23 3.49", "F 0.00 -0.42 2.77", "Ti 0.00 0.72 1.38", "S -1.65 1.89 2.79", "S 1.65 1.89 2.79", "Ti 3.50 0.97 1.49", "Ti -3.50 0.97 1.49", "S 0.00 -1.62 0.37", "S 1.69 -2.94 2.79", "S -1.69 -2.94 2.79", "S 5.41 -0.01 2.81", "S -5.41 -0.02 2.81", "S 1.74 0.92 -0.31", "S -1.74 0.92 -0.31", "S 5.25 2.00 2.87", "S -5.25 2.00 2.87", "S 3.41 -1.53 0.47", "S -3.41 -1.53 0.47"]}], "the_same_neutral_atoms_as_another_defect": {"lower_by_eV": {"HSE06": 0.35}, "method": "HSE06", "net_spin_μB": 1, "structure": "One S lies 1.14 Å beyond the sheet's outer plane of atoms, with 1 S at 1.96 Å and 1 Ti at 2.56 Å. One F lies 0.70 Å inwards and 0.21 Å sideways from a site of S, with 2 Ti at 2.01 and 2.11 Å. From it, that site's other neighbours are 1 S at 2.66 Å."}, "run_times": ["r²SCAN+rVV10 single point in our DFT code (64 atoms): 19 s on 4 vCPUs (AMD EPYC).", "r²SCAN+rVV10 rough relaxations of the search, up to eight in turn, in our DFT code, 18 runs (65 atoms): 83 to 13,098 s each on 4 vCPUs (AMD EPYC 9755).", "relaxations with a learned potential, and not DFT (65 atoms): 5 s on one shared H100.", "r²SCAN+rVV10 single point in our DFT code, 4 runs (192 to 193 atoms): 86 to 176 s each on 16 vCPUs (AMD EPYC, AMD EPYC 9755, AMD EPYC 9R45).", "r²SCAN+rVV10 relaxation in our DFT code, 10 runs (193 atoms): 284 to 2,708 s each on 16 vCPUs (AMD EPYC 9755, Intel Xeon 6975P-C).", "r²SCAN+rVV10 relaxation in our DFT code, in which at least one calculation stopped for want of memory, 2 runs (193 atoms): 462 to 483 s each on 16 vCPUs (AMD EPYC 9755, Intel Xeon 6975P-C).", "r²SCAN+rVV10 relaxation in our DFT code, 2 runs (193 atoms): 20 to 27 s each on one H100.", "HSE06 single point in our DFT code (192 atoms): 16 s on one H200.", "HSE06 relaxation in our DFT code, 12 runs (193 atoms): 20 to 55 s each on one H100.", "r²SCAN+rVV10 search for a lower electronic state in our DFT code, 3 runs (193 atoms): 931 to 1,005 s each on 16 vCPUs (AMD EPYC 9755).", "HSE06 search for a lower electronic state in our DFT code, 5 runs (193 atoms): 63 to 91 s each on one H100.", "r²SCAN+rVV10 search for a lower electronic state in our DFT code, in which at least one calculation stopped for want of memory, 2 runs (193 atoms): 552 to 573 s each on 16 vCPUs (AMD EPYC 9755).", "r²SCAN+rVV10 search for a lower electronic state in our DFT code, 2 runs (193 atoms): 32 to 34 s each on one H100.", "screened hybrid single point in our DFT code (192 atoms): 53 s on one H100.", "screened hybrid single point with a search for a lower electronic state in our DFT code, 3 runs (193 atoms): 75 to 186 s each on one H100.", "rev-vdW-DF2 single point in our DFT code (192 atoms): 164 s on 16 vCPUs (AMD EPYC 9755).", "rev-vdW-DF2 relaxation with a search for a lower electronic state in our DFT code, 3 runs (193 atoms): 303 to 761 s each on 16 vCPUs (AMD EPYC 9755).", "r²SCAN+rVV10 spin–orbit single point in our DFT code (192 atoms): 19 s on one H100.", "r²SCAN+rVV10 spin–orbit single point with a search for a lower electronic state in our DFT code, 3 runs (193 atoms): 33 to 74 s each on one H100.", "r²SCAN+rVV10 single point in our DFT code, in which at least one calculation stopped for want of memory (193 atoms): 324 s on 16 vCPUs (AMD EPYC 9755).", "r²SCAN+rVV10 single point in our DFT code (193 atoms): 14 s on one H100."]}